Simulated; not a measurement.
{"formula": "Sc2Te", "space_group": "Pnma", "property": "surface energy and work function", "of": {"face": "(1 0 1)", "terminations": ["Te, with Sc at 0.19 Å and Te at 0.28 Å beneath it as cut", "Sc, with Sc at 0.47 Å beneath it as cut"]}, "method": {"name": "r²SCAN on a slab", "program": "dft", "known_error": "In our r²SCAN tests, work functions were 0.2 eV too low on average and up to 0.7 (37 faces of 16 crystals), and five elements' mean surface energies within 21% of measurement; compounds' are untested."}, "notes": ["The surface stress is rough: in our test on one face of a metal, it went from 0.8 to 1.9 N/m with the mesh and the thickness.", "The cut breaks 16.6 Sc–Te (2.86 to 3.31 Å) and 11.1 Sc–Sc (3.28 to 3.49 Å) bonds per nm², for the two new faces together.", "The slab's two sides differ, so its energy and stress are their means, and any pair of numbers is in the order of the terminations.", "The slab is bare and stoichiometric. A learned potential (PET-OMat) chose its cut and starting positions, from which r²SCAN relaxed it, with its middle held. A reconstruction may have been missed, and no other thickness was tried.", "The values leave out spin–orbit coupling."], "structure": {"cell": {"a": 20.206, "b": 3.945, "c": 10.707}, "sites": [["Sc", "4c", 0.0091, 0.25, 0.1058], ["Sc", "4c", 0.1072, 0.25, 0.8401], ["Sc", "4c", 0.1642, 0.25, 0.5334], ["Sc", "4c", 0.2716, 0.25, 0.2535], ["Sc", "4c", 0.3633, 0.25, 0.5685], ["Sc", "4c", 0.4683, 0.25, 0.8795], ["Te", "4c", 0.1254, 0.25, 0.2764], ["Te", "4c", 0.2351, 0.25, 0.9685], ["Te", "4c", 0.4248, 0.25, 0.1435]], "relaxed_in": "r²SCAN", "starting_structure": "a calculated one from the Materials Project", "slab": {"atoms": 72, "thickness_A": 18.9, "surface_cell": {"a": 3.94, "b": 22.87, "gamma": 90.0}}}, "values": {"mean_surface_energy_J_per_m2": 0.98, "work_function_eV": [3.18, 2.97], "mean_tensile_surface_stress_averaged_over_directions_N_per_m": 0.5, "outer_atoms_move_out_from_slab_middle_A": [{"Te": -0.04}, {"Sc": -0.23}]}, "ground_state": {"method": "r²SCAN", "program": "dft", "energy_above_hull_meV_per_atom": 0, "magnetic_order": "none"}, "notes_on_the_results": {"notes": ["Another cut of this face gives 1.04 J/m²."]}, "run_times": {"this_property": ["The learned potential PET-OMat, first guess at the structure, which DFT may not use (36 atoms): 10 s on 4 vCPUs (AMD EPYC).", "The learned potential PET-OMat, screening and relaxations of candidate slabs, 4 runs: from 54 s (at most 112 atoms, 1 face) to 5.5 min (at most 112 atoms, 12 faces) on 16 vCPUs (AMD EPYC), summing to 11 min.", "r²SCAN relaxation in a fixed cell, 5 runs (cell with vacuum): from 83 s (36 atoms, 20 k-points, 5 steps) to 5.8 min (72 atoms, 20 k-points, 6 steps) on 16 vCPUs (AMD EPYC), summing to 14 min.", "r²SCAN single point, 8 runs: from 45 s (36 atoms, 42 k-points, cell with vacuum) to 4.3 min (72 atoms, 42 k-points, cell with vacuum) on 16 vCPUs (AMD EPYC), summing to 14 min.", "Together these used 11 vCPU-hours.", "These runs were for 5 cuts of its faces together."]}}